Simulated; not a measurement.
{"series": "Responses to fields and strains: GaN with 4 X on cation sites and 4 O on anion sites, in a cell of 48 formula units, stress-free", "what_changes": "the element X", "about": "These values are gathered from the members' own records, and the series may have further members that aren't given here. A pair of members is compared in the methods that have both. The methods disagree on it if two put it in opposite orders, each by more than any stated margin, and it's otherwise too close to tell if one is within that margin. Signs are counted likewise. A percentage is null where the mean size is within the margin. Agreement between methods doesn't show that they're right.", "quantities": [{"quantity": "the wurtzite phase's static permittivity along c", "methods_and_checks": ["DFT, for one domain at 0 K, from structures that the learned potential PET-MAD proposed. Each functional has its own relaxations. Against measurements, the static permittivity of stress-free cells in r²SCAN+rVV10 had errors of +0 to +1% (2 values) in GaN."], "members": [{"member": "Mg", "r²SCAN+rVV10": 10.53, "r²SCAN": 10.64, "PBEsol": 11.23, "LDA": 10.73, "HSE06": 10.32}, {"member": "Zn", "r²SCAN+rVV10": 10.67, "r²SCAN": 10.78, "PBEsol": 11.38, "LDA": 10.86, "HSE06": 10.42}, {"member": "Be", "r²SCAN+rVV10": 11.13, "r²SCAN": 11.12, "PBEsol": 11.66, "LDA": 11.06, "HSE06": 10.37}], "agreement": {"margin": 0.05, "all methods": {"on_each_member's_sign": {"agree": 3, "disagree": 0}, "on_each_pair's_order": {"agree": 1, "disagree": 0, "too_close_to_tell": 2}}, "r²SCAN against r²SCAN+rVV10": {"on_each_member's_sign": {"agree": 3, "disagree": 0}, "on_each_pair's_order": {"agree": 3, "disagree": 0}, "mean_difference": 0.07, "mean_absolute_difference_as_percent_of_the_mean_size": 0.7, "mean_absolute_difference_in_changes_between_members_as_percent_of_their_mean_size": 20.0}, "PBEsol against r²SCAN+rVV10": {"on_each_member's_sign": {"agree": 3, "disagree": 0}, "on_each_pair's_order": {"agree": 3, "disagree": 0}, "mean_difference": 0.647, "mean_absolute_difference_as_percent_of_the_mean_size": 6.0, "mean_absolute_difference_in_changes_between_members_as_percent_of_their_mean_size": 30.0}, "LDA against r²SCAN+rVV10": {"on_each_member's_sign": {"agree": 3, "disagree": 0}, "on_each_pair's_order": {"agree": 3, "disagree": 0}, "mean_difference": 0.107, "mean_absolute_difference_as_percent_of_the_mean_size": 1.4, "mean_absolute_difference_in_changes_between_members_as_percent_of_their_mean_size": 45.0}, "HSE06 against r²SCAN+rVV10": {"on_each_member's_sign": {"agree": 3, "disagree": 0}, "on_each_pair's_order": {"agree": 1, "disagree": 0, "too_close_to_tell": 2}, "mean_difference": -0.407, "mean_absolute_difference_as_percent_of_the_mean_size": 3.8, "mean_absolute_difference_in_changes_between_members_as_percent_of_their_mean_size": 91.7}}}, {"quantity": "the wurtzite phase's e33, in C/m²", "methods_and_checks": ["DFT, for one domain at 0 K, from structures that the learned potential PET-MAD proposed. Each functional has its own relaxations. This quantity wasn't checked against measurements in GaN."], "members": [{"member": "Mg", "r²SCAN+rVV10": 0.88, "r²SCAN": 0.82, "PBEsol": 0.84, "LDA": 0.91, "HSE06": 0.85}, {"member": "Zn", "r²SCAN+rVV10": 0.82, "r²SCAN": 0.75, "PBEsol": 0.77, "LDA": 0.84, "HSE06": 0.79}, {"member": "Be", "r²SCAN+rVV10": 0.95, "r²SCAN": 0.97, "PBEsol": 0.79, "LDA": 0.83, "HSE06": 1.0}], "agreement": {"margin": 0.015, "all methods": {"on_each_member's_sign": {"agree": 3, "disagree": 0}, "on_each_pair's_order": {"agree": 1, "disagree": 1, "too_close_to_tell": 1}}, "r²SCAN against r²SCAN+rVV10": {"on_each_member's_sign": {"agree": 3, "disagree": 0}, "on_each_pair's_order": {"agree": 3, "disagree": 0}, "mean_difference": -0.0367, "mean_absolute_difference_as_percent_of_the_mean_size": 5.7, "mean_absolute_difference_in_changes_between_members_as_percent_of_their_mean_size": 69.2}, "PBEsol against r²SCAN+rVV10": {"on_each_member's_sign": {"agree": 3, "disagree": 0}, "on_each_pair's_order": {"agree": 2, "disagree": 1}, "mean_difference": -0.0833, "mean_absolute_difference_as_percent_of_the_mean_size": 9.4, "mean_absolute_difference_in_changes_between_members_as_percent_of_their_mean_size": 92.3}, "LDA against r²SCAN+rVV10": {"on_each_member's_sign": {"agree": 3, "disagree": 0}, "on_each_pair's_order": {"agree": 1, "disagree": 1, "too_close_to_tell": 1}, "mean_difference": -0.0233, "mean_absolute_difference_as_percent_of_the_mean_size": 6.4, "mean_absolute_difference_in_changes_between_members_as_percent_of_their_mean_size": 115.4}, "HSE06 against r²SCAN+rVV10": {"on_each_member's_sign": {"agree": 3, "disagree": 0}, "on_each_pair's_order": {"agree": 3, "disagree": 0}, "mean_difference": -0.00333, "mean_absolute_difference_as_percent_of_the_mean_size": 4.2, "mean_absolute_difference_in_changes_between_members_as_percent_of_their_mean_size": 61.5}}}, {"quantity": "the wurtzite phase's d33 with its plane clamped, in pm/V", "methods_and_checks": ["DFT, for one domain at 0 K, from structures that the learned potential PET-MAD proposed. Each functional has its own relaxations. This quantity wasn't checked against measurements in GaN."], "members": [{"member": "Mg", "r²SCAN+rVV10": 2.41, "r²SCAN": 2.25, "PBEsol": 2.43, "LDA": 2.45, "HSE06": 2.32}, {"member": "Zn", "r²SCAN+rVV10": 2.14, "r²SCAN": 1.99, "PBEsol": 2.13, "LDA": 2.15, "HSE06": 2.08}, {"member": "Be", "r²SCAN+rVV10": 2.41, "r²SCAN": 2.51, "PBEsol": 2.11, "LDA": 2.07, "HSE06": 2.58}], "agreement": {"margin": 0.05, "all methods": {"on_each_member's_sign": {"agree": 3, "disagree": 0}, "on_each_pair's_order": {"agree": 1, "disagree": 2}}, "r²SCAN against r²SCAN+rVV10": {"on_each_member's_sign": {"agree": 3, "disagree": 0}, "on_each_pair's_order": {"agree": 2, "disagree": 0, "too_close_to_tell": 1}, "mean_difference": -0.07, "mean_absolute_difference_as_percent_of_the_mean_size": 5.9, "mean_absolute_difference_in_changes_between_members_as_percent_of_their_mean_size": 96.3}, "PBEsol against r²SCAN+rVV10": {"on_each_member's_sign": {"agree": 3, "disagree": 0}, "on_each_pair's_order": {"agree": 1, "disagree": 0, "too_close_to_tell": 2}, "mean_difference": -0.0967, "mean_absolute_difference_as_percent_of_the_mean_size": 4.7, "mean_absolute_difference_in_changes_between_members_as_percent_of_their_mean_size": 118.5}, "LDA against r²SCAN+rVV10": {"on_each_member's_sign": {"agree": 3, "disagree": 0}, "on_each_pair's_order": {"agree": 1, "disagree": 1, "too_close_to_tell": 1}, "mean_difference": -0.0967, "mean_absolute_difference_as_percent_of_the_mean_size": 5.6, "mean_absolute_difference_in_changes_between_members_as_percent_of_their_mean_size": 140.7}, "HSE06 against r²SCAN+rVV10": {"on_each_member's_sign": {"agree": 3, "disagree": 0}, "on_each_pair's_order": {"agree": 2, "disagree": 0, "too_close_to_tell": 1}, "mean_difference": 0.00667, "mean_absolute_difference_as_percent_of_the_mean_size": 4.6, "mean_absolute_difference_in_changes_between_members_as_percent_of_their_mean_size": 96.3}}}, {"quantity": "the wurtzite phase's thickness coupling kt², in %", "methods_and_checks": ["DFT, for one domain at 0 K, from structures that the learned potential PET-MAD proposed. Each functional has its own relaxations. This quantity wasn't checked against measurements in GaN."], "members": [{"member": "Mg", "r²SCAN+rVV10": 2.2, "r²SCAN": 1.9, "PBEsol": 2.0, "LDA": 2.3, "HSE06": 2.1}, {"member": "Zn", "r²SCAN+rVV10": 1.8, "r²SCAN": 1.6, "PBEsol": 1.6, "LDA": 1.8, "HSE06": 1.7}, {"member": "Be", "r²SCAN+rVV10": 2.3, "r²SCAN": 2.4, "PBEsol": 1.6, "LDA": 1.7, "HSE06": 2.7}], "agreement": {"margin": 0.15, "all methods": {"on_each_member's_sign": {"agree": 3, "disagree": 0}, "on_each_pair's_order": {"agree": 1, "disagree": 1, "too_close_to_tell": 1}}, "r²SCAN against r²SCAN+rVV10": {"on_each_member's_sign": {"agree": 3, "disagree": 0}, "on_each_pair's_order": {"agree": 2, "disagree": 0, "too_close_to_tell": 1}, "mean_difference": -0.133, "mean_absolute_difference_as_percent_of_the_mean_size": 9.5, "mean_absolute_difference_in_changes_between_members_as_percent_of_their_mean_size": 80.0}, "PBEsol against r²SCAN+rVV10": {"on_each_member's_sign": {"agree": 3, "disagree": 0}, "on_each_pair's_order": {"agree": 1, "disagree": 0, "too_close_to_tell": 2}, "mean_difference": -0.367, "mean_absolute_difference_as_percent_of_the_mean_size": 17.5, "mean_absolute_difference_in_changes_between_members_as_percent_of_their_mean_size": 100.0}, "LDA against r²SCAN+rVV10": {"on_each_member's_sign": {"agree": 3, "disagree": 0}, "on_each_pair's_order": {"agree": 1, "disagree": 0, "too_close_to_tell": 2}, "mean_difference": -0.167, "mean_absolute_difference_as_percent_of_the_mean_size": 11.1, "mean_absolute_difference_in_changes_between_members_as_percent_of_their_mean_size": 140.0}, "HSE06 against r²SCAN+rVV10": {"on_each_member's_sign": {"agree": 3, "disagree": 0}, "on_each_pair's_order": {"agree": 2, "disagree": 0, "too_close_to_tell": 1}, "mean_difference": 0.0667, "mean_absolute_difference_as_percent_of_the_mean_size": 9.5, "mean_absolute_difference_in_changes_between_members_as_percent_of_their_mean_size": 100.0}}}, {"quantity": "the wurtzite phase's C33, in GPa", "methods_and_checks": ["DFT, for one domain at 0 K, from structures that the learned potential PET-MAD proposed. Each functional has its own relaxations. Against measurements, the stiffness of stress-free cells in r²SCAN+rVV10 had errors of −2 to +5% (5 values) in GaN."], "members": [{"member": "Mg", "r²SCAN+rVV10": 368.0, "r²SCAN": 363.0, "PBEsol": 347.0, "LDA": 371.0, "HSE06": 366.0}, {"member": "Zn", "r²SCAN+rVV10": 383.0, "r²SCAN": 378.0, "PBEsol": 362.0, "LDA": 389.0, "HSE06": 380.0}, {"member": "Be", "r²SCAN+rVV10": 393.0, "r²SCAN": 386.0, "PBEsol": 372.0, "LDA": 398.0, "HSE06": 387.0}], "agreement": {"margin": 1.5, "all methods": {"on_each_member's_sign": {"agree": 3, "disagree": 0}, "on_each_pair's_order": {"agree": 3, "disagree": 0}}, "r²SCAN against r²SCAN+rVV10": {"on_each_member's_sign": {"agree": 3, "disagree": 0}, "on_each_pair's_order": {"agree": 3, "disagree": 0}, "mean_difference": -5.67, "mean_absolute_difference_as_percent_of_the_mean_size": 1.5, "mean_absolute_difference_in_changes_between_members_as_percent_of_their_mean_size": 8.0}, "PBEsol against r²SCAN+rVV10": {"on_each_member's_sign": {"agree": 3, "disagree": 0}, "on_each_pair's_order": {"agree": 3, "disagree": 0}, "mean_difference": -21.0, "mean_absolute_difference_as_percent_of_the_mean_size": 5.5, "mean_absolute_difference_in_changes_between_members_as_percent_of_their_mean_size": 0.0}, "LDA against r²SCAN+rVV10": {"on_each_member's_sign": {"agree": 3, "disagree": 0}, "on_each_pair's_order": {"agree": 3, "disagree": 0}, "mean_difference": 4.67, "mean_absolute_difference_as_percent_of_the_mean_size": 1.2, "mean_absolute_difference_in_changes_between_members_as_percent_of_their_mean_size": 12.0}, "HSE06 against r²SCAN+rVV10": {"on_each_member's_sign": {"agree": 3, "disagree": 0}, "on_each_pair's_order": {"agree": 3, "disagree": 0}, "mean_difference": -3.67, "mean_absolute_difference_as_percent_of_the_mean_size": 1.0, "mean_absolute_difference_in_changes_between_members_as_percent_of_their_mean_size": 16.0}}}]}